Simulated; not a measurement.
{"formula": "In2Nb6VCl18", "space_group": "R-3", "property": "effective masses", "method": {"name": "r²SCAN+U without spin–orbit coupling or phonons, as the bare bands' conductivity masses, averaged over each edge's carriers at 300 K", "program": "The DFT code and BoltzTraP2 26.3.1"}, "notes": ["A carrier's mass is the harmonic mean over directions.", "The distance to the next band is the least at one k-point, among the states within 0.1 eV of the edge.", "A density-of-states mass is that of one band with both spins which would hold as many carriers.", "Spin–orbit coupling on its heavy atoms can change the masses markedly.", "The moments are held in their order, which a real crystal may have lost at 300 K. Another order, even of nearly the same energy, can halve or double a heavy mass.", "These masses can depend strongly on the U, and with the same U two codes differed by a quarter in one of our tests. Real carriers in such a crystal may hop as small polarons, which are left out.", "Coordinates of k are in the reciprocal axes of the conventional cell.", "The remaining notes are on the crystal's structure and ground state.", "In our tests on five chlorides and bromides, the gap in r²SCAN with a U was up to 1.5 eV too narrow.", "r²SCAN+U can choose the wrong magnetic order, or give one to a crystal that really has none."], "caution": "Some of these results are doubtful; see the notes after them.", "values": {"electron_mass_mₑ": 15, "electron_masses_by_direction_mₑ": {"in the ab plane": 16, "along c": 15}, "electron_density_of_states_mass_mₑ": 14, "effective_density_of_conduction_states_at_300_K_per_cm3": 1.4e+21, "conduction_bottom_at": "near k = (0.27, 0.29, 0.63)", "distance_to_the_next_conduction_band_of_its_spin_eV": 0.0, "distance_to_the_conduction_bottom_of_the_other_spin_eV": 0.0, "hole_mass_mₑ": 0.77, "hole_masses_by_direction_mₑ": {"in the ab plane": 0.97, "along c": 0.55}, "hole_density_of_states_mass_mₑ": 0.71, "effective_density_of_valence_states_at_300_K_per_cm3": 1.5e+19, "valence_top_at": "Γ", "distance_to_the_next_valence_band_of_its_spin_eV": 0.47, "distance_to_the_valence_top_of_the_other_spin_eV": 0.0}, "structure": {"cell": {"a": 9.193, "c": 25.333}, "sites": [["In", "6c", 0, 0, 0.2787], ["Nb", "18f", 0.0438, 0.2017, 0.5471], ["V", "3a", 0, 0, 0], ["Cl", "18f", 0.0298, 0.2414, 0.942], ["Cl", "18f", 0.0484, 0.2438, 0.1675], ["Cl", "18f", 0.0507, 0.2364, 0.3889]], "relaxed_in": "r²SCAN+U (U = 1 eV on V)", "starting_structure": "a calculated one from the Materials Cloud three-dimensional crystals database, as copied in the data set Massive Atomic Diversity"}, "ground_state": {"method": "r²SCAN+U", "program": "dft", "energy_above_hull_meV_per_atom": 9, "magnetic_order": "ferromagnetic", "kind_of_order_is_decided_in_this_method": false}, "notes_on_the_results": {"notes": ["The remaining notes are on the crystal's structure and ground state.", "The magnetic order is undecided, since the lowest states are too close to rank with confidence. The spins lie 9.2 Å or more apart and hardly couple, so they would be paramagnetic at all but the lowest temperatures."], "on_the_method": {"known_error": "We have no test on magnets or on bands as narrow as its electrons', whose masses depend strongly on the functional and the U, and whose real carriers often hop as small polarons."}}, "run_times": {"this_property": ["r²SCAN+U single point with band energies, 6 runs (27 atoms, 4×4×4 k-mesh, spin-polarised): from 20 s (bands at 1 k-point) to 3.8 min (bands at 320 k-points) on 16 vCPUs (AMD EPYC), summing to 9.9 min.", "BoltzTraP2, band interpolation and Boltzmann transport (27 atoms, 18 bands, 239 irreducible k-points): 5 s on 4 vCPUs (Intel Xeon).", "Together these used 2.6 vCPU-hours."]}}